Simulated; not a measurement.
{"formula": "BaInIrO6", "space_group": "P312", "property": "magnetic moments under pressure", "method": {"name": "r²SCAN, from cells of slightly less and more volume with the shape and atoms relaxed, at 0 K", "program": "dft", "known_error": "In our tests of r²SCAN on three strongly magnetic metals, the net moment's fall with pressure was within 12% of the measured one in two of them, but three times too small in YFe₂, and in 29 crystals whose d ln m/d ln V was 1 or more, another meta-GGA found no magnetic order in half, and typically differed by a factor of two in the rest."}, "notes": ["The values leave out spin–orbit coupling.", "The remaining notes are on the crystal's structure and ground state.", "Without a U, r²SCAN can turn an insulating oxide or halide with moments into a metal.", "The magnetic orders were compared without spin–orbit coupling, which is strong on Ir, and can change which is lowest.", "r²SCAN can give a metal moments that are too large, or that the real one lacks, and can choose the wrong order."], "caution": "Some of these results are doubtful; see the notes after them.", "values": {"log_moment_slope_with_log_volume": null, "hydrostatic_bulk_modulus_GPa": null}, "structure": {"cell": {"a": 5.464, "c": 5.582}, "sites": [["Ba", "1a", 0, 0, 0], ["In", "1d", "1/3", "2/3", 0.5], ["Ir", "1f", "2/3", "1/3", 0.5], ["O", "6l", 0.4004, 0.0349, 0.6965]], "relaxed_in": "r²SCAN", "starting_structure": "a calculated one from the Alexandria database"}, "ground_state": {"method": "r²SCAN", "program": "dft", "energy_above_hull_meV_per_atom": 123, "magnetic_order": "antiferromagnetic"}, "notes_on_the_results": {"notes": ["Under pressure the cell has a strain that costs next to nothing, so no slope is given.", "Its elastic constants didn't settle whether the structure is mechanically stable, and these results are for it with its symmetry kept.", "The remaining notes are on the crystal's structure and ground state.", "In its magnetic order, a distortion strains the crystal by up to 0.5% and shifts atoms by up to 0.03 Å, which is averaged out in the structure that is given.", "Spin–orbit coupling takes the ground state's density of states at the Fermi level from 0.62 to 0.40 per eV per atom. So large a change may come from a sharp peak, and is then unreliable."]}, "run_times": {"this_property": ["r²SCAN relaxation in a fixed cell, 5 runs (18 atoms, 360 k-points, spin-polarised): from 2.6 min (9 steps) to 5.8 min (20 steps) on 16 vCPUs, summing to 19 min."]}}